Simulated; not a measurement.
{"formula": "Sc6Ni13Ga4", "space_group": "Im-3m", "property": "electric field gradients and quadrupole couplings", "method": {"name": "r²SCAN", "program": "our DFT code", "known_error": "In our tests on 74 crystals, 83 quadrupole couplings of various elements lay typically 10% from the measured ones, and within 25% four times in five, though small ones can be far off."}, "notes": ["The gradients are for atoms at rest. Vzz is the tensor's principal value of largest size. A coupling is the size of eQVzz/h, for the isotope's tabulated quadrupole moment Q (Stone, IAEA, INDC(NDS)-0833, 2021). A site's number counts its element's sites in the structure's order."], "caution": "Some of these results are doubtful; see the notes after them.", "structure": {"cell": {"a": 8.597}, "sites": [["Sc", "12e", 0.2958, 0, 0], ["Ni", "2a", 0, 0, 0], ["Ni", "24h", 0, 0.3394, 0.3394], ["Ga", "8c", 0.25, 0.25, 0.25]], "relaxed_in": "r²SCAN", "starting_structure": "a guess, made by putting other elements into another crystal's structure, and relaxing or resizing it with learned potentials"}, "values": {"sites": {"Sc": {"Vzz_1e21_V_per_m2": -0.76, "asymmetry": 0.0, "isotope": "45Sc", "quadrupole_coupling_size_MHz": 4.06, "highest_NQR_line_MHz": 0.87}, "Ni1": {"Vzz_1e21_V_per_m2": 0.0}, "Ni2": {"Vzz_1e21_V_per_m2": -3.48, "asymmetry": 0.11, "isotope": "61Ni", "quadrupole_coupling_size_MHz": 13.6, "highest_NQR_line_MHz": 6.83}, "Ga": {"Vzz_1e21_V_per_m2": 10.3, "asymmetry": 0.0, "Vzz_axis": "along ⟨111⟩", "isotope": "69Ga", "quadrupole_coupling_size_MHz": 42.8, "highest_NQR_line_MHz": 21.4}}}, "ground_state": {"method": "r²SCAN", "program": "our DFT code", "energy_above_hull_meV_per_atom": 0, "magnetic_order": "none"}, "notes_on_the_results": {"notes": ["Among the atoms of Ga, Vzz lies along 4 different directions.", "By Löwdin's projections, Ga's p orbital along the axis of Vzz holds 0.89 electrons, and the two across it 0.94 each on average. These counts move charge from anions to cations, so they compare only between sites with like neighbours, and to about 0.03 electron. In our tests an imbalance of under 0.2 electron followed the gradient poorly.", "The gradient at Ni2 is less sure than the known error says. In our repeats of gradients over 0.3 × 10²¹ V/m² that passed our other checks, our DFT code's and VASP's sizes differed by over a quarter at 17 of 48 sites of Ni and 12 of 44 of Ir, against 4% of all others.", "At Sc and Ni2, a coarser mesh of k-points may change the gradient by up to a quarter, or by 0.04 × 10²¹ V/m² where it is small."]}, "run_times": {"this_property": ["Our DFT code, r²SCAN single point with electric field gradients (23 atoms, 9×9×9 k-mesh): 10 s on 16 vCPUs (AMD EPYC).", "Our DFT code, r²SCAN single point with electric field gradients (23 atoms, 7×7×7 k-mesh): 46 s on 4 vCPUs (Intel Xeon).", "Our DFT code, r²SCAN single point (23 atoms, 7×7×7 k-mesh): 60 s on 4 vCPUs (Intel Xeon).", "Together these used 9.7 vCPU-minutes."]}}